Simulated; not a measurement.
{"material": "Pd₂Si on In₂AsP(001)", "family": "semiconductors under one contact", "design": {"semiconductor": "In2AsP", "face": "(001)", "contact": "Pd2Si"}, "name": "Pd₂Si on In₂AsP(001)", "semiconductor": "In2AsP", "semiconductor_face": "(001)", "contact": "Pd2Si", "contact_structure": "Fe₂P type", "contact_space_group": "P-62m", "spin": "none, so any magnetic order is left out", "terminating_element": null, "segregated_element": null, "method": "Periodic cells of alternating semiconductor and contact, each with two interfaces and its own orientation of the contact, which takes the strain. The learned potential PET-MAD chose each cell's endings and arrangement. Our DFT code then relaxed all but the semiconductor's middle in r²SCAN (PAW, 480 eV). A barrier joins r²SCAN's Fermi level to the bulk's HSE06 band edges through the electrostatic potential in that middle, with spin–orbit coupling in the valence edge. It and the interface energy are means of the cell's two interfaces. The interface energy is against the bulk semiconductor and the strained contact, whose strain energy is the learned potential's, at the chemical potentials given, which are in the middle of any range that is left free, and against the pure element for any added atoms. That with no reservoir has each cell at the potentials that favour it least, of those that the two crystals allow with the difference between the two mixed elements held as given. A relaxation has settled once its forces are under 0.12 eV/Å and the next step promises under 0.03 eV, or once they are under 0.35 eV/Å and two steps have gained under 0.03 eV.", "check_against_measurements": {"summary": "The calculated electron barriers were compared with 84 published values, for cleanly laid metals and a few silicides on 16 semiconductors, and their difference between two semiconductors under one contact was 0.42 eV off (root mean square), or 0.38 eV without two partly finished cases. Diamond, SiC, GaN and ZnO were then set aside, as their barriers had been 0.6 to 1.2 eV off in separate checks of changing the contact, and on the other eleven it was 0.30 eV off, against 0.58 eV for predicting none, with barriers that were 0.16 eV too low on average, and nearly 0.4 eV on ZnS, ZnTe and CdTe. The difference between two contacts on one III–V crystal was worse than predicting none, and so was that between two nitrides or other such compounds on Si or Ge. On Ge, counting a later comparison, six of the seven contacts that were calculated under 0.35 eV measure 0.49 to 0.60. The ordered alloys, InAs, GaSb, AlSb, AlP, BP, BAs, BeTe, CdSe, the polar faces of CdS, compound contacts on any of these but Si and Ge, hole barriers, interface energies and the effect of changing the face are unchecked.", "properties": {"electron barrier": {"bar": "missed, with an error in a change of 0.42 eV, against a bar of 0.40 and 1.50 for predicting no change, once two partly finished cases are counted", "least_change_taken_as_resolved": "0.45 eV"}}, "failed": {"a barrier's change between two contacts on one III–V crystal": "an error in a change of 0.22 eV, against a bar of 0.40 and 0.17 for predicting no change", "a barrier's change between two nitrides or other such compounds on Si or Ge": "an error in a change of 0.36 eV, against a bar of 0.40 and 0.26 for predicting no change"}}, "notes": ["arsenic's chemical potential is against its layers as r²SCAN relaxed them, which lie much further apart than in grey arsenic", "every interface is clean and at 0 K; the search lets the outer 3 to 4 Å of each crystal mix, which for a reactive metal can take up most or all of the contact, as that may be only 11 Å thick", "the search is short and can miss the lowest arrangement, and the barriers have no image lowering or band bending", "the k-mesh is shifted to leave out the zone's centre, so states at a band's very edge aren't sampled; a negative barrier means that the Fermi level lies in the band, and its size is rough", "VASP supplied the band edges' small steps from the k-mesh to the true extrema, and the spin–orbit shift", "the two mixed elements' chemical potentials differ as the energies of formation of InAs and InP do, or as nearly as the contact allows", "In₂AsP is an ordered crystal, which stands for the alloy with equal parts"], "caution": "Some of these results are doubtful; see the notes after them.", "electron_barrier_eV": -0.03, "hole_barrier_eV": 0.78, "hse06_band_gap_eV": 0.75, "interface_energy_J_per_m2": 0.75, "interface_energy_with_no_reservoir_J_per_m2": 1.29, "values_are": "means over the cells", "cells_without_a_result": 0, "barrier_standard_error_eV": 0.1, "barrier_standard_error_is": "from the 0.14 eV by which such a contact's cells usually scatter", "chemical_potentials_against_the_elements_eV": {"In": -0.37, "As": -0.39, "P": -0.37, "Pd": -0.52, "Si": -1.04}, "cells": [{"contact_face": "(10-10)", "contact_strains_percent": [3.8, -4.1], "area_angstrom2": 90.2, "formula": "As20In47P25Pd66Si28", "electron_barrier_eV": -0.01, "hole_barrier_eV": 0.76, "interface_energy_J_per_m2": 0.74, "k_mesh": [4, 4, 1], "largest_force_eV_per_angstrom": 0.074, "relaxation_settled": true, "thickest_mixed_layer_angstrom": 0.5, "contact_atoms": 94, "contact_atoms_over_3.6_angstrom_from_the_semiconductors": 63, "structure_from_the_learned_potential": {"lattice_angstrom": [[-8.495, 4.248, 0.0], [-4.247, -8.496, 0.0], [2.758, 2.732, 42.147]], "species": ["Pd", "Pd", "Pd", "Pd", "Pd", "Pd", "Si", "Pd", "Si", "Pd", "Pd", "Pd", "Pd", "Si", "Si", "Pd", "Pd", "Pd", "Pd", "P", "Pd", "In", "In", "Pd", "In", "P", "P", "P", "P", "In", "In", "In", "In", "In", "As", "As", "As", "As", "As", "In", "In", "In", "In", "In", "P", "P", "P", "P", "P", "In", "In", "In", "In", "In", "As", "As", "As", "As", "As", "In", "In", "In", "In", "In", "P", "P", "P", "P", "P", "In", "In", "In", "In", "In", "As", "As", "As", "As", "As", "In", "In", "In", "In", "In", "P", "P", "P", "P", "P", "In", "In", "In", "In", "In", "As", "As", "As", "As", "As", "In", "In", "In", "In", "In", "P", "P", "P", "P", "P", "In", "Pd", "Pd", "In", "In", "In", "Pd", "Pd", "Pd", "Pd", "Si", "Pd", "Pd", "Si", "Si", "Pd", "Si", "Pd", "Pd", "Pd", "Pd", "Pd", "Pd", "Pd", "Pd", "Si", "Si", "Si", "Si", "Pd", "Pd", "Pd", "Pd", "Pd", "Pd", "Pd", "Pd", "Si", "Si", "Si", "Si", "Pd", "Pd", "Pd", "Pd", "Pd", "Pd", "Pd", "Pd", "Si", "Si", "Si", "Si", "Pd", "Pd", "Pd", "Pd", "Pd", "Pd", "Pd", "Pd", "Si", "Si", "Si", "Si", "Pd", "Pd", "Pd", "Pd", "Pd", "Pd", "Pd", "Pd", "Si", "Si", "Si", "Si"], "cartesian_positions_angstrom": [[-4.233, -8.147, -18.447], [-5.403, -4.74, -18.381], [-7.519, 1.594, -18.351], [-6.357, -1.728, -18.298], [-3.161, -5.884, -17.227], [-4.149, -2.697, -16.894], [-5.552, -6.72, -17.058], [-10.558, -4.741, -16.948], [-8.957, 2.863, -16.828], [-7.844, -5.812, -16.921], [-8.882, -2.398, -16.828], [-5.356, 0.494, -16.854], [-2.621, -0.223, -16.714], [-7.666, -0.338, -16.816], [-6.744, -3.592, -16.738], [-9.904, 0.56, -16.702], [-7.518, 1.632, -15.406], [-4.487, -7.976, -15.361], [-5.46, -5.103, -15.339], [-5.334, 2.425, -15.234], [-6.527, -1.81, -15.164], [-10.544, -1.511, -14.809], [-2.493, -2.144, -14.705], [-8.282, -4.195, -14.701], [-2.937, 1.398, -14.325], [-8.332, -1.986, -13.62], [-4.202, -6.276, -13.519], [-4.726, -2.138, -13.561], [-8.742, 2.138, -13.457], [-4.163, -0.052, -12.134], [-4.237, -8.461, -12.076], [-4.365, -4.16, -12.03], [-8.48, -4.065, -12.023], [-8.457, 0.08, -11.982], [-10.607, -4.24, -10.531], [-6.281, 0.046, -10.534], [-2.165, -4.258, -10.532], [-2.1, -0.03, -10.489], [-6.423, -4.273, -10.438], [-6.364, 2.138, -8.948], [-10.624, -2.112, -8.954], [-6.38, -6.418, -8.93], [-6.366, -2.09, -8.95], [-2.121, -2.153, -8.945], [-8.495, -6.372, -7.501], [-8.495, -2.124, -7.501], [-4.247, -6.372, -7.501], [-4.247, -2.124, -7.501], [-8.495, 2.124, -7.501], [-8.495, -4.248, -6.048], [-8.495, 0.0, -6.048], [-4.247, -4.248, -6.048], [-4.247, 0.0, -6.048], [0.0, 0.0, -6.048], [-10.618, -4.248, -4.501], [-10.618, 0.0, -4.501], [-6.371, -4.248, -4.501], [-6.371, 0.0, -4.501], [-2.124, 0.0, -4.501], [-6.371, 2.124, -2.952], [-10.618, -2.124, -2.952], [-6.371, -6.372, -2.952], [-6.371, -2.124, -2.952], [-2.124, -2.124, -2.952], [-8.495, -6.372, -1.5], [-8.495, -2.124, -1.5], [-4.247, -6.372, -1.5], [-4.247, -2.124, -1.5], [-8.495, 2.124, -1.5], [-8.495, -4.248, -0.047], [-8.495, 0.0, -0.047], [-4.247, -4.248, -0.047], [-4.247, 0.0, -0.047], [0.0, 0.0, -0.047], [-10.618, -4.248, 1.5], [-10.618, 0.0, 1.5], [-6.371, -4.248, 1.5], [-6.371, 0.0, 1.5], [-2.124, 0.0, 1.5], [-6.371, 2.124, 3.048], [-10.618, -2.124, 3.048], [-6.371, -6.372, 3.048], [-6.371, -2.124, 3.048], [-2.124, -2.124, 3.048], [-8.495, -6.372, 4.501], [-8.495, -2.124, 4.501], [-4.247, -6.372, 4.501], [-4.247, -2.124, 4.501], [-8.495, 2.124, 4.501], [-8.495, -4.248, 5.954], [-8.495, 0.0, 5.954], [-4.247, -4.248, 5.954], [-4.247, 0.0, 5.954], [0.0, 0.0, 5.954], [-10.618, -4.248, 7.501], [-10.618, 0.0, 7.501], [-6.371, -4.248, 7.501], [-6.371, 0.0, 7.501], [-2.124, 0.0, 7.501], [-6.353, 2.158, 9.065], [-10.654, -2.144, 9.087], [-6.395, -6.355, 9.085], [-6.442, -2.134, 9.01], [-2.101, -2.133, 8.996], [-8.515, 2.175, 10.471], [-4.206, -2.367, 10.456], [-4.268, -6.291, 10.569], [-8.488, -6.179, 10.626], [-8.546, -2.26, 10.682], [-4.995, -0.127, 11.385], [-10.096, -1.328, 12.433], [-4.108, -4.301, 11.785], [-0.293, 0.05, 11.924], [-7.868, 0.104, 11.85], [-6.635, -3.73, 12.121], [-9.17, -4.381, 12.312], [-2.654, -1.925, 12.495], [-3.286, 1.402, 12.732], [-6.106, 0.134, 13.934], [-2.855, -4.0, 13.869], [-11.483, -5.105, 13.951], [-4.001, -6.203, 13.875], [-10.324, -3.035, 14.053], [-9.341, -6.136, 13.974], [-5.021, -2.725, 14.055], [-3.794, -0.627, 14.124], [-7.891, -2.156, 14.167], [-8.855, 1.018, 14.236], [-1.426, 0.01, 14.368], [-6.562, -5.072, 14.484], [-10.088, -1.083, 15.51], [-8.99, -4.336, 15.579], [-2.576, -2.235, 15.531], [-3.643, 1.257, 15.6], [-8.699, 2.855, 15.905], [-7.643, -0.372, 15.88], [-5.441, -6.637, 15.913], [-6.584, -3.189, 15.944], [-4.178, -4.438, 16.227], [-11.563, -3.352, 16.243], [-5.034, -1.078, 16.312], [-6.347, 1.878, 16.183], [-9.318, 0.883, 17.387], [-8.439, -2.31, 17.475], [-2.048, -0.172, 17.439], [-7.132, -5.315, 17.421], [-3.379, -2.481, 17.779], [-10.903, -1.263, 17.775], [-4.529, 0.926, 17.821], [-9.783, -4.653, 17.806], [-5.718, -3.046, 18.189], [-4.667, -6.406, 18.201], [-6.794, -0.045, 18.188], [-7.886, 3.206, 18.175], [-1.903, -2.015, 19.635], [-9.428, -0.754, 19.67], [-7.286, -7.077, 19.654], [-8.299, -4.146, 19.678], [-6.011, -5.009, 19.699], [-5.136, -8.283, 19.63], [-7.265, -1.91, 19.646], [-8.149, 1.328, 19.71], [-3.621, -4.234, 19.721], [-10.936, -3.147, 19.602], [-4.522, -0.963, 19.652], [-5.75, 2.136, 19.748], [-5.768, -3.084, 21.156], [-4.682, -6.465, 21.18], [-6.788, -0.073, 21.154], [-7.914, 3.302, 21.182], [-3.443, -2.354, 21.506], [-10.875, -1.435, 21.494], [-4.472, 0.774, 21.564], [-9.844, -4.467, 21.549], [-7.2, -5.434, 22.002], [-2.099, -0.172, 21.783], [-8.404, -2.324, 21.793], [-9.334, 0.973, 21.967], [-4.025, -4.4, 22.961], [-11.711, -3.368, 23.256], [-5.23, -1.207, 23.138], [-6.173, 1.998, 23.005], [-6.654, -3.43, 23.402], [-5.561, -6.61, 23.533], [-7.595, -0.29, 23.411], [-8.77, 3.026, 23.466]]}, "structure_relaxed_in_r2scan": {"lattice_angstrom": [[-8.495, 4.248, 0.0], [-4.247, -8.496, 0.0], [2.763, 2.726, 42.14]], "species": ["Pd", "Pd", "Pd", "Pd", "Pd", "Pd", "Si", "Pd", "Si", "Pd", "Pd", "Pd", "Pd", "Si", "Si", "Pd", "Pd", "Pd", "Pd", "P", "Pd", "In", "In", "Pd", "In", "P", "P", "P", "P", "In", "In", "In", "In", "In", "As", "As", "As", "As", "As", "In", "In", "In", "In", "In", "P", "P", "P", "P", "P", "In", "In", "In", "In", "In", "As", "As", "As", "As", "As", "In", "In", "In", "In", "In", "P", "P", "P", "P", "P", "In", "In", "In", "In", "In", "As", "As", "As", "As", "As", "In", "In", "In", "In", "In", "P", "P", "P", "P", "P", "In", "In", "In", "In", "In", "As", "As", "As", "As", "As", "In", "In", "In", "In", "In", "P", "P", "P", "P", "P", "In", "Pd", "Pd", "In", "In", "In", "Pd", "Pd", "Pd", "Pd", "Si", "Pd", "Pd", "Si", "Si", "Pd", "Si", "Pd", "Pd", "Pd", "Pd", "Pd", "Pd", "Pd", "Pd", "Si", "Si", "Si", "Si", "Pd", "Pd", "Pd", "Pd", "Pd", "Pd", "Pd", "Pd", "Si", "Si", "Si", "Si", "Pd", "Pd", "Pd", "Pd", "Pd", "Pd", "Pd", "Pd", "Si", "Si", "Si", "Si", "Pd", "Pd", "Pd", "Pd", "Pd", "Pd", "Pd", "Pd", "Si", "Si", "Si", "Si", "Pd", "Pd", "Pd", "Pd", "Pd", "Pd", "Pd", "Pd", "Si", "Si", "Si", "Si"], "cartesian_positions_angstrom": [[-4.243, -8.123, -18.446], [-5.402, -4.721, -18.381], [-7.51, 1.596, -18.338], [-6.364, -1.728, -18.312], [-3.161, -5.875, -17.233], [-4.159, -2.676, -16.908], [-5.555, -6.687, -17.075], [-10.562, -4.749, -16.949], [-8.884, 2.889, -16.805], [-7.847, -5.805, -16.891], [-8.907, -2.379, -16.857], [-5.346, 0.475, -16.849], [-2.586, -0.234, -16.756], [-7.668, -0.331, -16.838], [-6.759, -3.588, -16.755], [-9.908, 0.584, -16.723], [-7.499, 1.592, -15.359], [-4.513, -7.912, -15.364], [-5.494, -5.089, -15.307], [-5.33, 2.386, -15.209], [-6.552, -1.813, -15.188], [-10.535, -1.452, -14.82], [-2.461, -2.083, -14.712], [-8.348, -4.149, -14.716], [-2.925, 1.339, -14.386], [-8.329, -1.982, -13.622], [-4.17, -6.272, -13.514], [-4.72, -2.163, -13.586], [-8.751, 2.12, -13.417], [-4.182, -0.032, -12.207], [-4.243, -8.451, -12.075], [-4.357, -4.155, -12.042], [-8.474, -4.078, -12.042], [-8.464, 0.06, -11.962], [-10.607, -4.254, -10.534], [-6.27, 0.04, -10.542], [-2.174, -4.263, -10.514], [-2.126, -0.036, -10.506], [-6.417, -4.283, -10.444], [-6.365, 2.13, -8.953], [-10.625, -2.126, -8.959], [-6.38, -6.432, -8.941], [-6.364, -2.095, -8.967], [-2.117, -2.142, -8.954], [-8.495, -6.372, -7.501], [-8.495, -2.124, -7.501], [-4.247, -6.372, -7.501], [-4.247, -2.124, -7.501], [-8.495, 2.124, -7.501], [-8.495, -4.248, -6.048], [-8.495, 0.0, -6.048], [-4.247, -4.248, -6.048], [-4.247, 0.0, -6.048], [0.0, 0.0, -6.048], [-10.618, -4.248, -4.501], [-10.618, 0.0, -4.501], [-6.371, -4.248, -4.501], [-6.371, 0.0, -4.501], [-2.124, 0.0, -4.501], [-6.371, 2.124, -2.952], [-10.618, -2.124, -2.952], [-6.371, -6.372, -2.952], [-6.371, -2.124, -2.952], [-2.124, -2.124, -2.952], [-8.495, -6.372, -1.5], [-8.495, -2.124, -1.5], [-4.247, -6.372, -1.5], [-4.247, -2.124, -1.5], [-8.495, 2.124, -1.5], [-8.495, -4.248, -0.047], [-8.495, 0.0, -0.047], [-4.247, -4.248, -0.047], [-4.247, 0.0, -0.047], [0.0, 0.0, -0.047], [-10.618, -4.248, 1.5], [-10.618, 0.0, 1.5], [-6.371, -4.248, 1.5], [-6.371, 0.0, 1.5], [-2.124, 0.0, 1.5], [-6.371, 2.124, 3.048], [-10.618, -2.124, 3.048], [-6.371, -6.372, 3.048], [-6.371, -2.124, 3.048], [-2.124, -2.124, 3.048], [-8.495, -6.372, 4.501], [-8.495, -2.124, 4.501], [-4.247, -6.372, 4.501], [-4.247, -2.124, 4.501], [-8.495, 2.124, 4.501], [-8.495, -4.248, 5.954], [-8.495, 0.0, 5.954], [-4.247, -4.248, 5.954], [-4.247, 0.0, 5.954], [0.0, 0.0, 5.954], [-10.618, -4.248, 7.501], [-10.618, 0.0, 7.501], [-6.371, -4.248, 7.501], [-6.371, 0.0, 7.501], [-2.124, 0.0, 7.501], [-6.353, 2.167, 9.066], [-10.654, -2.138, 9.084], [-6.4, -6.354, 9.086], [-6.435, -2.143, 9.047], [-2.093, -2.14, 8.998], [-8.503, 2.176, 10.455], [-4.173, -2.35, 10.494], [-4.268, -6.312, 10.546], [-8.494, -6.165, 10.594], [-8.57, -2.247, 10.675], [-4.973, -0.111, 11.429], [-10.081, -1.414, 12.426], [-4.064, -4.317, 11.779], [-0.287, 0.047, 11.921], [-7.905, 0.128, 11.882], [-6.631, -3.784, 12.155], [-9.195, -4.353, 12.262], [-2.682, -1.932, 12.519], [-3.32, 1.487, 12.747], [-6.118, 0.143, 13.944], [-2.857, -4.014, 13.906], [-11.528, -5.136, 13.952], [-3.991, -6.2, 13.904], [-10.36, -3.086, 14.069], [-9.363, -6.092, 13.988], [-5.033, -2.701, 14.055], [-3.793, -0.604, 14.148], [-7.864, -2.159, 14.229], [-8.895, 0.974, 14.278], [-1.442, 0.047, 14.37], [-6.57, -5.066, 14.524], [-10.096, -1.148, 15.525], [-9.002, -4.298, 15.597], [-2.586, -2.203, 15.519], [-3.678, 1.259, 15.595], [-8.717, 2.835, 15.911], [-7.633, -0.349, 15.899], [-5.445, -6.618, 15.935], [-6.544, -3.188, 15.964], [-4.143, -4.42, 16.178], [-11.601, -3.39, 16.278], [-5.014, -1.08, 16.371], [-6.34, 1.919, 16.166], [-9.408, 0.841, 17.383], [-8.342, -2.277, 17.447], [-1.95, -0.12, 17.369], [-7.217, -5.335, 17.441], [-3.382, -2.48, 17.79], [-10.901, -1.279, 17.803], [-4.54, 0.948, 17.843], [-9.792, -4.65, 17.836], [-5.68, -3.146, 18.187], [-4.688, -6.303, 18.196], [-6.834, 0.06, 18.178], [-7.874, 3.11, 18.175], [-1.905, -1.95, 19.608], [-9.386, -0.799, 19.669], [-7.248, -7.124, 19.641], [-8.293, -4.075, 19.678], [-6.037, -5.018, 19.751], [-5.056, -8.25, 19.587], [-7.17, -1.871, 19.621], [-8.178, 1.325, 19.773], [-3.583, -4.225, 19.78], [-10.999, -3.164, 19.566], [-4.6, -0.977, 19.616], [-5.72, 2.151, 19.789], [-5.764, -3.09, 21.173], [-4.685, -6.454, 21.206], [-6.79, -0.052, 21.181], [-7.906, 3.307, 21.195], [-3.45, -2.308, 21.48], [-10.858, -1.466, 21.48], [-4.458, 0.722, 21.541], [-9.84, -4.429, 21.537], [-7.211, -5.428, 21.998], [-2.088, -0.178, 21.775], [-8.379, -2.314, 21.82], [-9.336, 0.989, 21.964], [-3.99, -4.366, 22.943], [-11.673, -3.367, 23.242], [-5.235, -1.217, 23.151], [-6.11, 2.034, 22.968], [-6.63, -3.456, 23.414], [-5.559, -6.623, 23.517], [-7.612, -0.31, 23.408], [-8.761, 3.038, 23.46]]}}, {"contact_face": "(10-10)", "contact_strains_percent": [0.6, -5.0], "area_angstrom2": 108.3, "formula": "As30In65P30Pd81Si35", "electron_barrier_eV": -0.05, "hole_barrier_eV": 0.8, "interface_energy_J_per_m2": 0.76, "rough_electron_barriers_at_the_semiconductors_upper_and_lower_faces_from_the_field_in_its_middle_eV": [-0.1, 0.0], "k_mesh": [4, 2, 1], "largest_force_eV_per_angstrom": 0.056, "relaxation_settled": true, "thickest_mixed_layer_angstrom": 0.5, "contact_atoms": 116, "contact_atoms_over_3.6_angstrom_from_the_semiconductors": 76, "structure_from_the_learned_potential": {"lattice_angstrom": [[8.495, 4.248, 0.0], [-8.495, 8.496, 0.0], [4.201, -0.049, 46.0]], "species": ["Pd", "Pd", "Pd", "Pd", "Pd", "Pd", "Pd", "Pd", "Pd", "Pd", "Si", "Si", "Pd", "Pd", "Si", "Pd", "Pd", "Si", "Si", "Pd", "Pd", "Pd", "Pd", "In", "Pd", "In", "In", "In", "Pd", "In", "P", "P", "P", "P", "P", "P", "In", "In", "In", "In", "In", "In", "As", "As", "As", "As", "As", "As", "In", "In", "In", "In", "In", "In", "P", "P", "P", "P", "P", "P", "In", "In", "In", "In", "In", "In", "As", "As", "As", "As", "As", "As", "In", "In", "In", "In", "In", "In", "P", "P", "P", "P", "P", "P", "In", "In", "In", "In", "In", "In", "As", "As", "As", "As", "As", "As", "In", "In", "In", "In", "In", "In", "P", "P", "P", "P", "P", "P", "In", "In", "In", "In", "In", "In", "As", "As", "As", "As", "As", "As", "In", "In", "In", "In", "In", "In", "P", "P", "P", "P", "P", "P", "In", "In", "In", "In", "In", "In", "As", "As", "As", "As", "As", "As", "In", "Pd", "In", "Pd", "In", "In", "In", "In", "Pd", "Pd", "Pd", "Pd", "Pd", "Pd", "Pd", "Pd", "Pd", "Si", "Si", "Si", "Si", "Si", "Pd", "Pd", "Pd", "Pd", "Pd", "Pd", "Pd", "Pd", "Pd", "Pd", "Si", "Si", "Si", "Si", "Si", "Pd", "Pd", "Pd", "Pd", "Pd", "Pd", "Pd", "Pd", "Pd", "Pd", "Si", "Si", "Si", "Si", "Si", "Pd", "Pd", "Pd", "Pd", "Pd", "Pd", "Pd", "Pd", "Pd", "Pd", "Si", "Si", "Si", "Si", "Si", "Pd", "Pd", "Pd", "Pd", "Pd", "Pd", "Pd", "Pd", "Pd", "Pd", "Si", "Si", "Si", "Si", "Si", "Pd", "Pd", "Pd", "Pd", "Pd", "Pd", "Pd", "Pd", "Pd", "Pd", "Si", "Si", "Si", "Si", "Si"], "cartesian_positions_angstrom": [[3.986, 3.542, -18.618], [-6.14, 5.994, -18.657], [-0.975, 11.194, -18.626], [-3.011, 5.171, -18.568], [0.639, 4.301, -18.536], [6.218, 4.824, -17.468], [-7.247, 8.135, -17.468], [-0.807, 6.37, -17.437], [2.806, 5.598, -17.328], [-4.096, 7.143, -17.03], [-2.883, 10.994, -17.135], [-1.36, 4.064, -17.063], [-4.973, 9.786, -17.045], [1.501, 7.999, -17.0], [0.448, 10.069, -16.977], [5.04, 7.216, -16.901], [-1.799, 8.914, -16.898], [-4.863, 4.829, -16.928], [2.182, 3.317, -16.878], [0.038, 2.074, -16.809], [-0.91, 11.639, -15.714], [0.509, 4.658, -15.588], [4.364, 3.648, -15.498], [-6.017, 8.258, -15.072], [2.256, 9.906, -15.099], [-2.048, 6.868, -15.009], [6.4, 5.763, -14.909], [2.325, 6.72, -14.847], [1.998, 2.299, -14.706], [-2.283, 9.841, -14.356], [0.234, 10.696, -13.698], [-4.277, 6.366, -13.695], [0.039, 6.266, -13.581], [0.008, 2.08, -13.522], [3.974, 2.202, -13.424], [4.364, 6.397, -13.411], [0.046, 8.519, -12.185], [0.05, 12.697, -12.057], [-0.045, 4.195, -12.06], [-4.205, 4.341, -12.059], [-4.285, 8.409, -12.012], [4.223, 4.292, -11.928], [-2.079, 8.49, -10.57], [2.128, 8.517, -10.556], [6.412, 4.228, -10.499], [-2.128, 4.272, -10.475], [2.06, 4.266, -10.474], [-6.375, 8.494, -10.448], [2.115, 6.404, -8.956], [-6.375, 6.356, -8.941], [-2.122, 10.599, -8.958], [-2.121, 2.122, -8.952], [-2.114, 6.4, -8.948], [2.122, 2.146, -8.934], [4.247, 6.372, -7.501], [-4.247, 6.372, -7.501], [0.0, 10.62, -7.501], [0.0, 2.124, -7.501], [0.0, 6.372, -7.501], [4.247, 2.124, -7.501], [-4.247, 4.248, -6.048], [-4.247, 8.496, -6.048], [0.0, 0.0, -6.048], [0.0, 4.248, -6.048], [0.0, 8.496, -6.048], [4.247, 4.248, -6.048], [2.124, 8.496, -4.501], [-6.371, 8.496, -4.501], [6.371, 4.248, -4.501], [-2.124, 4.248, -4.501], [-2.124, 8.496, -4.501], [2.124, 4.248, -4.501], [2.124, 6.372, -2.952], [-6.371, 6.372, -2.952], [-2.124, 10.62, -2.952], [-2.124, 2.124, -2.952], [-2.124, 6.372, -2.952], [2.124, 2.124, -2.952], [4.247, 6.372, -1.5], [-4.247, 6.372, -1.5], [0.0, 10.62, -1.5], [0.0, 2.124, -1.5], [0.0, 6.372, -1.5], [4.247, 2.124, -1.5], [-4.247, 4.248, -0.047], [-4.247, 8.496, -0.047], [0.0, 0.0, -0.047], [0.0, 4.248, -0.047], [0.0, 8.496, -0.047], [4.247, 4.248, -0.047], [2.124, 8.496, 1.5], [-6.371, 8.496, 1.5], [6.371, 4.248, 1.5], [-2.124, 4.248, 1.5], [-2.124, 8.496, 1.5], [2.124, 4.248, 1.5], [2.124, 6.372, 3.048], [-6.371, 6.372, 3.048], [-2.124, 10.62, 3.048], [-2.124, 2.124, 3.048], [-2.124, 6.372, 3.048], [2.124, 2.124, 3.048], [4.247, 6.372, 4.501], [-4.247, 6.372, 4.501], [0.0, 10.62, 4.501], [0.0, 2.124, 4.501], [0.0, 6.372, 4.501], [4.247, 2.124, 4.501], [-4.247, 4.248, 5.954], [-4.247, 8.496, 5.954], [0.0, 0.0, 5.954], [0.0, 4.248, 5.954], [0.0, 8.496, 5.954], [4.247, 4.248, 5.954], [2.124, 8.496, 7.501], [-6.371, 8.496, 7.501], [6.371, 4.248, 7.501], [-2.124, 4.248, 7.501], [-2.124, 8.496, 7.501], [2.124, 4.248, 7.501], [2.155, 6.379, 9.042], [-6.382, 6.363, 9.033], [-2.189, 10.622, 9.037], [-2.122, 2.124, 9.039], [-2.1, 6.373, 9.012], [2.105, 2.127, 9.062], [-4.22, 6.336, 10.449], [0.017, 6.348, 10.47], [-0.044, 10.624, 10.462], [4.274, 6.353, 10.532], [-0.026, 2.186, 10.535], [-4.278, 10.614, 10.567], [8.373, 4.26, 11.874], [-0.062, 8.484, 11.866], [-4.28, 8.414, 11.924], [-3.966, 4.252, 11.928], [4.163, 4.263, 12.033], [0.025, 4.316, 12.038], [2.24, 8.649, 13.349], [-6.499, 8.266, 13.464], [-2.135, 8.136, 13.581], [6.336, 4.27, 13.599], [2.074, 4.291, 13.694], [-2.008, 4.364, 13.811], [-2.237, 10.425, 14.872], [1.65, 10.505, 14.956], [2.028, 1.968, 14.999], [-4.18, 5.18, 15.12], [3.481, 6.838, 15.117], [-1.421, 2.153, 15.232], [0.407, 7.978, 15.274], [-4.636, 7.886, 15.527], [-1.665, 6.248, 15.574], [4.875, 4.552, 15.919], [1.354, 5.309, 15.93], [-0.268, 12.305, 15.943], [-4.255, 10.448, 16.854], [0.626, 2.838, 17.139], [-0.807, 9.718, 17.158], [-2.745, 3.685, 17.207], [2.412, 8.828, 17.212], [1.282, 10.93, 17.297], [-0.622, 4.868, 17.275], [2.867, 3.929, 17.298], [-3.917, 5.727, 17.415], [-2.16, 11.687, 17.426], [-6.506, 8.988, 17.603], [-3.093, 8.06, 17.692], [3.509, 6.313, 17.762], [6.936, 5.513, 17.822], [0.126, 7.166, 17.778], [1.33, 5.024, 18.906], [4.736, 4.205, 18.925], [-5.389, 6.876, 18.934], [-2.035, 5.929, 18.953], [-0.19, 11.939, 18.94], [-4.647, 9.124, 19.249], [-1.301, 8.251, 19.339], [0.405, 1.472, 19.29], [2.02, 7.354, 19.311], [5.383, 6.533, 19.322], [-4.329, 4.402, 19.601], [-0.936, 3.514, 19.594], [0.853, 9.496, 19.595], [2.531, 2.647, 19.554], [-2.517, 10.352, 19.544], [-3.398, 7.379, 20.906], [-0.03, 6.535, 20.902], [-6.758, 8.286, 20.917], [3.338, 5.635, 20.916], [6.768, 4.806, 20.898], [-5.555, 6.093, 21.236], [-2.168, 5.208, 21.243], [-0.375, 11.196, 21.224], [1.19, 4.377, 21.21], [4.662, 3.538, 21.239], [2.233, 8.112, 21.608], [-2.894, 2.999, 21.614], [-1.139, 9.007, 21.626], [0.509, 2.183, 21.615], [-4.486, 9.826, 21.59], [-4.11, 5.0, 23.12], [-0.744, 4.145, 23.184], [1.05, 10.129, 23.146], [2.706, 3.308, 23.063], [-2.376, 10.976, 23.176], [3.673, 6.909, 23.164], [-1.405, 1.84, 23.182], [0.334, 7.8, 23.151], [-6.443, 9.49, 23.132], [-3.044, 8.669, 23.192], [-5.16, 7.5, 23.172], [-1.82, 6.648, 23.152], [-0.104, 12.601, 23.161], [1.551, 5.763, 23.161], [4.963, 4.932, 23.193], [2.253, 8.117, 24.718], [-2.952, 3.036, 24.71], [-1.08, 9.015, 24.704], [0.594, 2.18, 24.675], [-4.559, 9.868, 24.707], [-5.442, 6.077, 25.098], [-2.22, 5.241, 25.075], [-0.462, 11.24, 25.096], [1.195, 4.39, 25.111], [4.681, 3.554, 25.146], [3.318, 5.624, 25.479], [6.784, 4.909, 25.429], [-0.026, 6.547, 25.371], [-6.788, 8.21, 25.403], [-3.335, 7.466, 25.428], [-4.36, 4.376, 26.761], [-0.944, 3.481, 26.675], [0.944, 9.642, 26.654], [2.555, 2.804, 26.705], [-2.519, 10.369, 26.692], [1.865, 7.409, 27.063], [5.394, 6.523, 27.03], [-1.116, 8.225, 27.028], [0.378, 1.501, 26.989], [-4.64, 9.198, 27.054]]}, "structure_relaxed_in_r2scan": {"lattice_angstrom": [[8.495, 4.248, 0.0], [-8.495, 8.496, 0.0], [4.195, -0.031, 46.01]], "species": ["Pd", "Pd", "Pd", "Pd", "Pd", "Pd", "Pd", "Pd", "Pd", "Pd", "Si", "Si", "Pd", "Pd", "Si", "Pd", "Pd", "Si", "Si", "Pd", "Pd", "Pd", "Pd", "In", "Pd", "In", "In", "In", "Pd", "In", "P", "P", "P", "P", "P", "P", "In", "In", "In", "In", "In", "In", "As", "As", "As", "As", "As", "As", "In", "In", "In", "In", "In", "In", "P", "P", "P", "P", "P", "P", "In", "In", "In", "In", "In", "In", "As", "As", "As", "As", "As", "As", "In", "In", "In", "In", "In", "In", "P", "P", "P", "P", "P", "P", "In", "In", "In", "In", "In", "In", "As", "As", "As", "As", "As", "As", "In", "In", "In", "In", "In", "In", "P", "P", "P", "P", "P", "P", "In", "In", "In", "In", "In", "In", "As", "As", "As", "As", "As", "As", "In", "In", "In", "In", "In", "In", "P", "P", "P", "P", "P", "P", "In", "In", "In", "In", "In", "In", "As", "As", "As", "As", "As", "As", "In", "Pd", "In", "Pd", "In", "In", "In", "In", "Pd", "Pd", "Pd", "Pd", "Pd", "Pd", "Pd", "Pd", "Pd", "Si", "Si", "Si", "Si", "Si", "Pd", "Pd", "Pd", "Pd", "Pd", "Pd", "Pd", "Pd", "Pd", "Pd", "Si", "Si", "Si", "Si", "Si", "Pd", "Pd", "Pd", "Pd", "Pd", "Pd", "Pd", "Pd", "Pd", "Pd", "Si", "Si", "Si", "Si", "Si", "Pd", "Pd", "Pd", "Pd", "Pd", "Pd", "Pd", "Pd", "Pd", "Pd", "Si", "Si", "Si", "Si", "Si", "Pd", "Pd", "Pd", "Pd", "Pd", "Pd", "Pd", "Pd", "Pd", "Pd", "Si", "Si", "Si", "Si", "Si", "Pd", "Pd", "Pd", "Pd", "Pd", "Pd", "Pd", "Pd", "Pd", "Pd", "Si", "Si", "Si", "Si", "Si"], "cartesian_positions_angstrom": [[3.985, 3.538, -18.603], [-6.153, 5.983, -18.673], [-0.966, 11.171, -18.629], [-2.978, 5.154, -18.566], [0.647, 4.294, -18.544], [6.235, 4.825, -17.501], [-7.246, 8.131, -17.503], [-0.788, 6.381, -17.472], [2.818, 5.607, -17.325], [-4.123, 7.129, -17.098], [-2.869, 10.989, -17.17], [-1.331, 4.052, -17.076], [-4.961, 9.762, -17.029], [1.483, 7.991, -16.996], [0.44, 10.053, -16.999], [5.064, 7.216, -16.91], [-1.826, 8.887, -16.917], [-4.874, 4.808, -16.955], [2.182, 3.314, -16.888], [0.041, 2.066, -16.832], [-0.887, 11.65, -15.734], [0.532, 4.662, -15.623], [4.349, 3.628, -15.544], [-6.151, 8.276, -15.064], [2.301, 9.91, -15.122], [-2.054, 6.843, -15.025], [6.393, 5.729, -14.898], [2.321, 6.741, -14.835], [1.984, 2.342, -14.693], [-2.275, 9.862, -14.403], [0.26, 10.698, -13.676], [-4.264, 6.342, -13.692], [0.035, 6.244, -13.581], [-0.028, 2.102, -13.496], [3.992, 2.232, -13.444], [4.36, 6.402, -13.392], [0.061, 8.506, -12.208], [0.063, 12.707, -12.064], [-0.067, 4.198, -12.036], [-4.19, 4.334, -12.053], [-4.296, 8.413, -12.058], [4.214, 4.296, -11.921], [-2.085, 8.498, -10.596], [2.126, 8.514, -10.556], [6.417, 4.229, -10.503], [-2.135, 4.273, -10.437], [2.055, 4.265, -10.465], [-6.364, 8.497, -10.452], [2.116, 6.405, -8.962], [-6.375, 6.353, -8.951], [-2.123, 10.595, -8.972], [-2.123, 2.109, -8.953], [-2.118, 6.418, -8.954], [2.127, 2.14, -8.938], [4.247, 6.372, -7.501], [-4.247, 6.372, -7.501], [0.0, 10.62, -7.501], [0.0, 2.124, -7.501], [0.0, 6.372, -7.501], [4.247, 2.124, -7.501], [-4.247, 4.248, -6.048], [-4.247, 8.496, -6.048], [0.0, 0.0, -6.048], [0.0, 4.248, -6.048], [0.0, 8.496, -6.048], [4.247, 4.248, -6.048], [2.124, 8.496, -4.501], [-6.371, 8.496, -4.501], [6.371, 4.248, -4.501], [-2.124, 4.248, -4.501], [-2.124, 8.496, -4.501], [2.124, 4.248, -4.501], [2.124, 6.372, -2.952], [-6.371, 6.372, -2.952], [-2.124, 10.62, -2.952], [-2.124, 2.124, -2.952], [-2.124, 6.372, -2.952], [2.124, 2.124, -2.952], [4.247, 6.372, -1.5], [-4.247, 6.372, -1.5], [0.0, 10.62, -1.5], [0.0, 2.124, -1.5], [0.0, 6.372, -1.5], [4.247, 2.124, -1.5], [-4.247, 4.248, -0.047], [-4.247, 8.496, -0.047], [0.0, 0.0, -0.047], [0.0, 4.248, -0.047], [0.0, 8.496, -0.047], [4.247, 4.248, -0.047], [2.124, 8.496, 1.5], [-6.371, 8.496, 1.5], [6.371, 4.248, 1.5], [-2.124, 4.248, 1.5], [-2.124, 8.496, 1.5], [2.124, 4.248, 1.5], [2.124, 6.372, 3.048], [-6.371, 6.372, 3.048], [-2.124, 10.62, 3.048], [-2.124, 2.124, 3.048], [-2.124, 6.372, 3.048], [2.124, 2.124, 3.048], [4.247, 6.372, 4.501], [-4.247, 6.372, 4.501], [0.0, 10.62, 4.501], [0.0, 2.124, 4.501], [0.0, 6.372, 4.501], [4.247, 2.124, 4.501], [-4.247, 4.248, 5.954], [-4.247, 8.496, 5.954], [0.0, 0.0, 5.954], [0.0, 4.248, 5.954], [0.0, 8.496, 5.954], [4.247, 4.248, 5.954], [2.124, 8.496, 7.501], [-6.371, 8.496, 7.501], [6.371, 4.248, 7.501], [-2.124, 4.248, 7.501], [-2.124, 8.496, 7.501], [2.124, 4.248, 7.501], [2.158, 6.378, 9.053], [-6.376, 6.364, 9.042], [-2.186, 10.624, 9.044], [-2.111, 2.122, 9.047], [-2.103, 6.374, 9.017], [2.113, 2.126, 9.074], [-4.221, 6.352, 10.452], [0.01, 6.358, 10.46], [-0.04, 10.638, 10.457], [4.283, 6.386, 10.518], [-0.02, 2.174, 10.539], [-4.267, 10.635, 10.561], [8.395, 4.251, 11.908], [-0.067, 8.499, 11.858], [-4.276, 8.44, 11.929], [-3.986, 4.276, 11.946], [4.177, 4.295, 12.018], [0.01, 4.317, 12.026], [2.204, 8.604, 13.346], [-6.46, 8.341, 13.495], [-2.134, 8.181, 13.55], [6.336, 4.272, 13.606], [2.087, 4.323, 13.621], [-2.015, 4.36, 13.796], [-2.263, 10.434, 14.895], [1.736, 10.515, 14.96], [2.133, 2.06, 14.995], [-4.139, 5.135, 15.175], [3.447, 6.823, 15.106], [-1.405, 2.162, 15.237], [0.394, 8.025, 15.305], [-4.554, 7.896, 15.508], [-1.63, 6.222, 15.596], [4.893, 4.568, 15.958], [1.354, 5.296, 15.918], [-0.292, 12.251, 15.967], [-4.272, 10.477, 16.914], [0.62, 2.83, 17.128], [-0.847, 9.709, 17.198], [-2.731, 3.692, 17.229], [2.43, 8.84, 17.227], [1.27, 10.926, 17.28], [-0.602, 4.869, 17.286], [2.857, 3.939, 17.303], [-3.908, 5.742, 17.442], [-2.156, 11.689, 17.448], [-6.536, 8.979, 17.626], [-3.132, 8.066, 17.746], [3.513, 6.325, 17.778], [6.934, 5.52, 17.857], [0.16, 7.174, 17.801], [1.335, 5.009, 18.914], [4.726, 4.196, 18.925], [-5.418, 6.862, 18.95], [-2.017, 5.932, 18.948], [-0.183, 11.94, 18.961], [-4.678, 9.122, 19.259], [-1.29, 8.251, 19.344], [0.401, 1.479, 19.3], [2.031, 7.355, 19.329], [5.37, 6.532, 19.341], [-4.31, 4.41, 19.612], [-0.934, 3.518, 19.613], [0.846, 9.486, 19.594], [2.522, 2.642, 19.552], [-2.515, 10.347, 19.548], [-3.402, 7.372, 20.905], [-0.04, 6.501, 20.906], [-6.767, 8.24, 20.96], [3.324, 5.615, 20.917], [6.742, 4.772, 20.918], [-5.562, 6.074, 21.251], [-2.205, 5.202, 21.25], [-0.39, 11.177, 21.232], [1.19, 4.361, 21.224], [4.625, 3.53, 21.241], [2.239, 8.097, 21.612], [-2.897, 2.989, 21.627], [-1.13, 8.989, 21.625], [0.516, 2.163, 21.614], [-4.493, 9.82, 21.592], [-4.119, 4.976, 23.146], [-0.747, 4.125, 23.161], [1.048, 10.112, 23.127], [2.692, 3.284, 23.075], [-2.382, 10.957, 23.173], [3.675, 6.891, 23.173], [-1.404, 1.815, 23.174], [0.334, 7.784, 23.149], [-6.446, 9.468, 23.154], [-3.039, 8.654, 23.18], [-5.149, 7.483, 23.182], [-1.816, 6.631, 23.155], [-0.109, 12.581, 23.172], [1.554, 5.749, 23.167], [4.957, 4.91, 23.193], [2.246, 8.116, 24.718], [-2.925, 3.018, 24.706], [-1.083, 9.01, 24.704], [0.581, 2.174, 24.685], [-4.546, 9.856, 24.703], [-5.46, 6.074, 25.103], [-2.214, 5.222, 25.068], [-0.478, 11.232, 25.113], [1.17, 4.387, 25.116], [4.668, 3.543, 25.151], [3.302, 5.608, 25.465], [6.771, 4.883, 25.437], [-0.025, 6.549, 25.385], [-6.801, 8.19, 25.403], [-3.339, 7.434, 25.415], [-4.338, 4.391, 26.73], [-0.937, 3.503, 26.696], [0.933, 9.657, 26.651], [2.563, 2.819, 26.687], [-2.508, 10.386, 26.713], [1.864, 7.427, 27.049], [5.412, 6.541, 27.028], [-1.13, 8.248, 27.02], [0.364, 1.512, 26.988], [-4.642, 9.213, 27.036]]}}], "notes_on_the_results": {"notes": ["at electron barriers under 0.10 eV the Fermi level is inside r²SCAN's own conduction band, whose electrons may hold the barrier up", "the search could add or remove atoms at the chemical potentials given, as if from a reservoir, and the interface energy includes what that gained; had the two crystals been their only source, with pure elements left over or the alloy's proportions shifted, the same cells would give 1.29 J/m², or less if those elements reacted in turn", "along (001) this ordered alloy is a stack of pure planes, and the search tried only three of each face's four endings, so which parent compound's layer meets the contact, and a surplus of up to a plane, may come from that limit or from only a slight preference"]}, "run_times": ["structure search with the learned potential PET-MAD, 2 runs (186 to 241 atoms): 1,033 to 1,356 s each on 16 vCPUs (AMD EPYC).", "r²SCAN relaxation in our DFT code (186 atoms): 778 s on 16 vCPUs (AMD EPYC).", "r²SCAN single point in our DFT code (186 atoms): 595 s on 60 vCPUs (AMD EPYC).", "r²SCAN relaxation in our DFT code (241 atoms): 217 s on 60 vCPUs (Intel Xeon).", "r²SCAN single point in our DFT code (241 atoms): 197 s on 60 vCPUs (Intel Xeon)."]}